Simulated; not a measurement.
{"formula": "SrPdRuO6", "space_group": "P312", "property": "optical response and colour of a metal", "method": {"name": "r²SCAN", "program": "dft", "known_error": "In our tests on 21 metals, its reflectance near 633 nm missed the measured one by 4 percentage points in the median, but by 19 to 28 in copper, TiN and AuAl₂, and in an earlier test by 38 in VN."}, "notes": ["The spectrum is that of independent particles, without local fields or spin–orbit coupling. The free electrons' damping isn't calculated, but taken as 0.1 eV. The transitions between bands are smeared by 0.1 eV, and their lifetimes, which would smooth peaks and dips, are left out.", "A reflectance is a flat surface's at normal incidence, and the colour is that of its mirror reflection in daylight. They and ε are means over polarisations. The film is free-standing and has that mean ε, and the sunlight is AM1.5G. The sphere is far smaller than the wavelength, and a value for a range is a mean over photon energy.", "These are the figures of the magnetic order that is given, and can change much with that order. The plasma energy and colour can be far off if the moments are false. Its magnetic order, with its orbitals, has less symmetry than the structure, and so adds to any difference between polarisations. Domains, or warmth, would average that part out.", "The lowest plasmon is taken as the first energy at which ε₁ rises through zero with an ε₂ under 2, or under 5 if that zero is sharp. The strongest peak of energy loss can lie far higher. Over 8 eV ε₁ often grazes zero, so the plasmon can be many eV wide, and another zero could have counted. Its energy hasn't been tested against measurement.", "The remaining notes are on the crystal's structure and ground state.", "Without a U, r²SCAN can turn an insulating oxide or halide with moments into a metal.", "r²SCAN can give a metal moments that are too large, or that the real one lacks, and can choose the wrong order."], "caution": "The crystal's structure or ground state is in some doubt; see the notes after the results.", "structure": {"cell": {"a": 5.193, "c": 5.308}, "sites": [["Sr", "1a", 0, 0, 0], ["Pd", "1d", "1/3", "2/3", 0.5], ["Ru", "1f", "2/3", "1/3", 0.5], ["O", "6l", 0.3824, 0.0092, 0.7015]], "relaxed_in": "r²SCAN", "starting_structure": "a calculated one from the Alexandria database"}, "values": {"unscreened_plasma_energy_of_free_electrons_eV": 0.79, "polarisation_of_plasmon_and_onset": "across c", "lowest_plasmon_eV": 8.58, "interband_onset_eV": null, "reflectance_percent": {"450 nm": 25, "550 nm": 25, "633 nm": 30, "650 nm": 31}, "permittivity_at_633_nm": {"ε1": 4.5, "ε2": 6.8}, "interband_ε2": {"0.5 eV": 4.9, "0.75 eV": 1.1, "1 eV": 2.9, "1.25 eV": 4.8, "1.5 eV": 3.5, "2 eV": 5.9, "3 eV": 5.2, "5 eV": 3.0}, "colour_CIELAB": {"L*": 57, "a*": 1, "b*": 1, "C*": 1}, "sunlight_absorbed_by_an_opaque_piece_percent": 73, "daylight_through_a_10_nm_film_percent": 58, "width_of_hyperbolic_range_eV": null, "absorption_of_a_small_sphere_in_water_um2_per_um3": {"400 to 700 nm": 13, "700 to 1350 nm": 3.5}, "mean_interband_ε2_from_800_to_2500_nm": 3.0}, "ground_state": {"method": "r²SCAN", "program": "dft", "energy_above_hull_meV_per_atom": 42, "magnetic_order": "ferromagnetic"}, "notes_on_the_results": {"notes": ["The free electrons' plasma energy is 0.79 eV (0.9 across c and 0.6 along c). The plasmon is given for light polarised across c, where the crystal conducts best. That polarisation's ε₁ first rises through zero at 0.23 eV, but with an ε₂ of 20 that is too damped to count as a plasmon. The lowest zero that is sharp, or has little loss, is the plasmon at 8.58 eV.", "Up to 8 eV, the mean ε₂ of the transitions between bands has local peaks of 5.2 at 1.2 eV, 8.1 at 1.8 eV, 6.7 at 4.3 eV and 8.2 at 6.6 eV. For light polarised across c, the ε₂ of the transitions between bands is already over 1 at 0.3 eV, the lowest energy that is looked at, so no onset is given. A clear window, in which it stays under 1 just above the plasmon, is looked for only where the plasmon lies under 5 eV.", "At 633 nm, by axis, ε is 4.0 + 8.2i across c and 5.7 + 4.0i along c. Depending on the polarisation, the reflectance runs from 23 to 35%, a contrast of 12 points.", "Between 0.5 and 5 eV, a small sphere of it in water absorbs with its most prominent peak at 4.68 eV, where its cross-section for each volume is 54 μm² per μm³ and ε is −0.10 + 4.2i for the polarisation that absorbs most. The sphere's plasmon needs ε₁ near −3.5 and a small ε₂.", "From 6.60 eV to 7.04 eV, ε₁ is negative for one polarisation and positive for another, and that is the widest of several such stretches. But to count as hyperbolic it has to be larger in size than ε₂ in both, and no such range is 0.05 eV wide. Within that stretch it comes nearest at 6.73 eV, where ε is −1.8 + 7.4i across c and 2.6 + 8.5i along c.", "The order of its spins splits polarisations that the structure makes alike, so its contrast between polarisations and any hyperbolic range may owe something to that order, and aren't given as values.", "The remaining notes are on the crystal's structure and ground state.", "A distortion to a lower symmetry strains the crystal by up to 0.9% and shifts atoms by up to 0.03 Å, which is averaged out in the structure that is given.", "The ground state leaves out spin–orbit coupling, which is strong on Ru, and can change or remove the moments, and with them the order and any gap."]}, "run_times": {"this_property": ["r²SCAN single point with independent-particle optics (9 atoms, 720 k-points, 54 empty bands, spin-polarised): 30 min on 16 vCPUs (AMD EPYC)."]}}